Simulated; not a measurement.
{"material": "amorphous SiO₂/largely crystalline HfO₂ with an oxide layer of 50% Al and 50% Ho, at 10.9×10¹⁴ cations/cm²", "family": "thinner and thicker dipole layers between amorphous silica and largely crystalline hafnia", "design": {"dopant": "Al", "codopant": "Ho", "share": 50, "cations": 12}, "added_cations_1e14_per_cm2": {"Al": 5.44, "Ho": 5.44}, "method": "Learned potentials made this structure. NEP89 quenched the two films, and PET-MAD relaxed them, and then, with every mass set to 25 u, melted the middle of the stack at 5000 K, held it at 3200 K for 4.5 ps, cooled it to 1400 K in 9 ps and then to 100 K, and relaxed it. r²SCAN in our DFT code at 500 eV (PAW, Γ point, dipole correction) then relaxed it for up to 12 steps, towards 0.12 eV/Å. Atoms tagged 0 stayed where the potentials put them, and those tagged 2 moved as one body. The undoped stacks' and crystalline oxides' values were calculated beforehand in our DFT code, with the same PAW files. A threshold shift is the vacuum step of a blank, which is the same stack with a layer of HfO₂, less this stack's. The learned potential is poor for open 4f shells, so it melted Y in place of Ho, and only the DFT relaxation tells the two apart. There Ho is trivalent, with its 4f electrons held in the core, so their levels are left out of the gap. The blank's layer has as many cations as this one. What HSE06 adds to the blank is taken from a blank with eight. No cell was tested for whether bonds still join the silica to the hafnia.", "check_against_measurements": "At this dose the method failed its check. With La, Al and Y, mean shifts from the blank were 0.37 V off, where predicting no shift gives 0.29, though the three came out in the measured order. From the stack with no layer, which wasn't the check's zero, they were 0.20 V off. The measured values were interpolated or scaled from other doses, and the other elements and quantities are unchecked at this one. Measured with Al alone, in other stacks: +40 mV for each 10¹⁴/cm² (Suarez-Segovia et al., IEEE Electron Device Letters), and +0.12 V for 0.56 nm of its oxide (Zheng et al., IEEE Transactions on Electron Devices, 2022). No measured shift was compared for Ho.", "limits": "There is no silicon channel, gate metal or fixed charge, and the layer was put at the interface by hand. The potentials have no explicit long-range electrostatics. PET-MAD's energies favour large dipoles more than r²SCAN's do, so it probably exaggerates differences between layers. The slab's free faces can set its gap. The melt's height is fixed by an assumed volume for each oxide, which the added thickness mostly repeats.", "note": "This is one small glass. Its step scatters from glass to glass by 0.6 to 1.2 V, depending on the layer, so only the mean of many is a prediction. A state's shares are as our DFT code divides it among the atoms, and another division would give other shares.", "caution": "Some of these results are doubtful; see the notes after them.", "zero_of_the_shifts": "The blank only adds HfO₂ to HfO₂, which should shift nothing, yet its vacuum step lies 0.41 ± 0.05 V from that of the stack with no layer, for an unknown cause. So the zero of these shifts is unsure by about that much, and those from the blank were mostly more negative than the measured ones. This layer's mean shift is negative from the blank and positive from the stack with no layer, so the calculation doesn't show which way it moves a threshold.", "threshold_shift_of_all_cells_V": {"mean": -0.282, "standard_error": 0.087, "cells": 128, "mean_from_the_stack_with_no_layer": 0.128}, "r2SCAN": {"vacuum_step_hafnia_less_silica_eV": -1.037, "slab_gap_eV": 4.594, "highest_filled_state_shares": {"O": 0.95, "Si": 0.0, "Hf": 0.05, "Ho": 0.0, "Al": 0.0}, "lowest_empty_state_shares": {"O": 0.61, "Si": 0.07, "Hf": 0.16, "Ho": 0.12, "Al": 0.04}, "threshold_shift_V": -0.4, "largest_force_left_eV_per_angstrom": 0.234, "dopants": {"Al": {"effective_coordination_number": 4.17, "oxygen_bond_angstrom": 1.803, "share_of_its_oxygens_on_Si": 0.35, "share_of_its_oxygens_on_Hf": 0.61}, "Ho": {"effective_coordination_number": 4.92, "oxygen_bond_angstrom": 2.236, "share_of_its_oxygens_on_Si": 0.35, "share_of_its_oxygens_on_Hf": 0.69}}, "Si_O_Si_bridges": 40, "oxygens_on_one_Si": 16, "O_O_bonds": 0}, "structure_from_the_learned_potentials": {"cell_angstrom": [10.5, 10.5, 30.0], "elements": "O O O O Si O Si O O O O O Si O O Si Si Si O Si Si O O O Si O Si O O Si O O O Si O O O O O Si Si O O Si O O O O O Si Si O O O O O O Si Si O Si O O O Si Si O O Si O O Si O Hf Hf O O O O O O O O O O O O Hf O O Hf Hf O O O Hf Hf O O Hf O Hf Hf O Hf Hf Hf Hf O O Hf O Hf O O O O O O O O O O Hf O O O O Hf Hf Hf Hf O O O O Hf O Hf O O Hf O O Ho Ho O O O O Al O O Al O O O Ho O O O Ho O Al Ho O Al O Al O O O Ho Al", "tags": "010011110010000101000110111100010010000011101100100010111111000110101101212112222211122112221222111211121121112222121111211121222112122222212111111111111111111111111111111111", "positions_angstrom": [[7.958, 3.794, 7.654], [6.169, 8.514, 9.99], [5.118, 6.359, 5.354], [9.864, 5.05, 6.103], [2.912, 9.675, 9.639], [0.141, 4.896, 12.08], [3.416, 4.42, 10.708], [7.503, 9.564, 11.891], [9.252, 0.925, 7.805], [0.346, 1.408, 5.672], [2.94, 5.911, 10.515], [6.62, 9.999, 7.668], [1.799, 3.466, 8.616], [5.679, 4.941, 7.442], [5.818, 0.955, 5.495], [9.219, 7.436, 15.252], [1.825, 1.175, 6.35], [7.137, 8.104, 11.211], [1.164, 7.209, 6.56], [4.845, 2.131, 6.045], [5.746, 4.946, 5.81], [6.604, 3.569, 9.722], [6.266, 1.73, 11.662], [1.703, 10.051, 6.355], [0.818, 3.553, 11.454], [6.416, 7.277, 12.335], [0.609, 5.969, 13.293], [1.563, 7.227, 12.687], [5.318, 7.782, 7.683], [0.31, 5.913, 7.134], [3.46, 8.271, 6.009], [7.76, 6.834, 15.624], [8.858, 8.914, 8.834], [5.643, 9.071, 8.617], [2.253, 0.552, 10.275], [2.117, 8.838, 8.434], [7.311, 4.863, 5.345], [4.976, 3.59, 5.293], [1.847, 2.175, 7.638], [2.095, 8.552, 6.835], [9.503, 7.529, 9.449], [5.247, 6.544, 16.471], [7.872, 0.741, 9.992], [9.296, 1.217, 6.176], [9.756, 6.662, 13.894], [3.256, 3.641, 9.294], [4.357, 10.012, 8.935], [9.771, 6.56, 8.16], [8.357, 7.199, 10.573], [6.4, 3.652, 8.126], [5.002, 7.804, 6.083], [8.697, 2.614, 5.599], [3.557, 10.134, 13.293], [8.28, 0.032, 5.626], [10.303, 0.176, 10.071], [0.468, 2.042, 11.936], [2.844, 8.706, 10.971], [9.027, 0.018, 9.107], [7.557, 0.659, 11.585], [0.394, 7.555, 10.215], [6.719, 10.214, 6.03], [3.318, 1.574, 5.772], [5.481, 2.404, 7.555], [0.726, 3.405, 9.853], [3.6, 0.88, 14.308], [8.514, 4.124, 6.157], [7.044, 4.033, 12.503], [6.064, 8.851, 5.406], [6.245, 3.342, 11.269], [8.434, 1.232, 12.82], [1.253, 4.799, 7.867], [0.862, 0.611, 11.169], [6.306, 2.321, 22.883], [8.847, 9.195, 20.561], [7.771, 2.319, 24.276], [10.236, 9.026, 18.98], [6.561, 10.096, 17.379], [1.053, 5.822, 22.886], [1.054, 9.326, 22.883], [1.056, 2.325, 22.893], [9.029, 9.335, 22.685], [3.817, 7.575, 24.642], [5.123, 2.433, 19.034], [7.657, 2.124, 18.493], [2.525, 3.938, 20.902], [6.623, 4.067, 24.705], [3.78, 9.336, 22.686], [9.006, 2.547, 17.024], [7.534, 3.784, 20.539], [3.816, 4.073, 24.652], [5.193, 7.57, 23.176], [7.776, 5.818, 24.274], [10.156, 2.556, 18.864], [1.378, 7.574, 24.695], [9.032, 2.322, 22.693], [5.187, 0.572, 23.175], [3.139, 3.845, 14.07], [1.999, 8.811, 19.891], [5.036, 4.138, 20.97], [10.437, 0.575, 23.178], [5.069, 0.59, 20.998], [3.468, 5.657, 16.986], [3.809, 9.384, 20.593], [6.629, 7.57, 24.701], [3.691, 5.728, 20.6], [6.236, 0.654, 18.983], [7.776, 9.323, 24.272], [3.675, 2.277, 20.533], [10.237, 0.595, 20.937], [2.558, 0.567, 20.849], [2.526, 5.822, 24.272], [6.303, 9.321, 22.886], [2.524, 2.323, 24.28], [9.063, 4.074, 24.649], [7.737, 0.408, 20.342], [1.372, 0.572, 24.704], [4.61, 2.144, 13.928], [1.437, 4.729, 17.561], [4.601, 7.532, 20.965], [6.904, 5.14, 18.404], [9.063, 0.571, 24.65], [4.464, 9.868, 18.782], [2.182, 2.246, 19.015], [1.137, 0.197, 19.501], [6.62, 0.572, 24.701], [10.165, 7.589, 21.127], [3.814, 0.575, 24.648], [1.375, 4.076, 24.707], [10.441, 7.574, 23.173], [8.834, 2.283, 20.411], [1.092, 8.755, 16.533], [10.44, 4.071, 23.181], [10.361, 7.015, 16.398], [9.03, 5.824, 22.689], [9.068, 7.576, 24.642], [3.783, 5.819, 22.689], [2.524, 9.326, 24.27], [3.78, 2.327, 22.694], [5.188, 4.068, 23.18], [10.115, 6.05, 18.956], [6.304, 5.818, 22.89], [1.074, 4.114, 19.558], [7.581, 7.816, 20.284], [10.159, 3.998, 21.001], [9.94, 0.582, 14.371], [8.456, 5.842, 20.439], [1.586, 10.415, 17.522], [9.134, 4.474, 16.724], [0.15, 1.766, 16.158], [3.405, 3.851, 16.052], [6.836, 5.564, 16.692], [4.285, 5.323, 13.804], [2.218, 1.792, 14.419], [0.703, 7.497, 19.715], [0.807, 10.123, 12.447], [8.208, 1.584, 15.464], [3.917, 0.402, 15.851], [2.233, 1.965, 16.749], [9.502, 9.04, 15.29], [6.685, 4.287, 15.44], [2.416, 3.724, 11.871], [6.802, 2.494, 14.157], [2.641, 7.575, 16.994], [6.11, 3.92, 19.428], [6.322, 5.813, 13.79], [1.61, 9.14, 14.759], [10.379, 5.509, 17.294], [4.799, 4.049, 11.382], [1.908, 7.22, 10.903], [1.466, 5.059, 14.302], [4.178, 5.183, 18.716], [1.87, 6.156, 19.939], [4.822, 9.071, 16.83], [2.133, 9.094, 13.045]]}, "structure_after_r2SCAN": {"cell_angstrom": [10.5, 10.5, 30.0], "elements": "O O O O Si O Si O O O O O Si O O Si Si Si O Si Si O O O Si O Si O O Si O O O Si O O O O O Si Si O O Si O O O O O Si Si O O O O O O Si Si O Si O O O Si Si O O Si O O Si O Hf Hf O O O O O O O O O O O O Hf O O Hf Hf O O O Hf Hf O O Hf O Hf Hf O Hf Hf Hf Hf O O Hf O Hf O O O O O O O O O O Hf O O O O Hf Hf Hf Hf O O O O Hf O Hf O O Hf O O Ho Ho O O O O Al O O Al O O O Ho O O O Ho O Al Ho O Al O Al O O O Ho Al", "tags": "010011110010000101000110111100010010000011101100100010111111000110101101212112222211122112221222111211121121112222121111211121222112122222212111111111111111111111111111111111", "positions_angstrom": [[7.958, 3.794, 7.654], [6.138, 8.475, 9.995], [5.118, 6.359, 5.354], [9.864, 5.05, 6.103], [2.937, 9.612, 9.65], [0.192, 4.726, 12.026], [3.45, 4.309, 10.691], [7.476, 9.463, 11.893], [9.252, 0.925, 7.805], [0.346, 1.408, 5.672], [2.973, 5.798, 10.504], [6.62, 9.999, 7.668], [1.799, 3.466, 8.616], [5.679, 4.941, 7.442], [5.818, 0.955, 5.495], [9.372, 7.04, 15.246], [1.825, 1.175, 6.35], [7.088, 8.004, 11.22], [1.164, 7.209, 6.56], [4.845, 2.131, 6.045], [5.746, 4.946, 5.81], [6.571, 3.574, 9.726], [6.328, 1.642, 11.603], [1.703, 10.051, 6.355], [0.849, 3.386, 11.419], [6.411, 7.13, 12.348], [0.74, 5.727, 13.247], [1.64, 7.008, 12.627], [5.318, 7.782, 7.683], [0.31, 5.913, 7.134], [3.46, 8.271, 6.009], [7.924, 6.442, 15.606], [8.858, 8.914, 8.834], [5.643, 9.071, 8.617], [2.312, 0.473, 10.327], [2.117, 8.838, 8.434], [7.311, 4.863, 5.345], [4.976, 3.59, 5.293], [1.847, 2.175, 7.638], [2.095, 8.552, 6.835], [9.485, 7.514, 9.452], [5.467, 6.295, 16.361], [7.926, 0.681, 9.986], [9.296, 1.217, 6.176], [9.867, 6.371, 13.834], [3.283, 3.584, 9.256], [4.357, 10.012, 8.935], [9.771, 6.56, 8.16], [8.325, 7.156, 10.542], [6.4, 3.652, 8.126], [5.002, 7.804, 6.083], [8.697, 2.614, 5.599], [3.703, 9.846, 13.136], [8.28, 0.032, 5.626], [10.375, 0.096, 10.036], [0.506, 1.897, 11.923], [2.855, 8.572, 10.922], [9.08, -0.004, 9.095], [7.591, 0.554, 11.559], [0.381, 7.506, 10.218], [6.719, 10.214, 6.03], [3.318, 1.574, 5.772], [5.481, 2.404, 7.555], [0.726, 3.308, 9.822], [3.825, 0.59, 14.142], [8.514, 4.124, 6.157], [7.08, 3.92, 12.509], [6.064, 8.851, 5.406], [6.272, 3.257, 11.273], [8.52, 1.077, 12.767], [1.253, 4.799, 7.867], [0.907, 0.478, 11.179], [6.674, 1.684, 22.637], [9.223, 8.578, 20.305], [8.138, 1.681, 24.03], [10.609, 8.424, 18.672], [6.805, 9.656, 17.059], [1.42, 5.184, 22.64], [1.421, 8.688, 22.637], [1.423, 1.687, 22.646], [9.396, 8.697, 22.439], [4.185, 6.938, 24.396], [5.416, 1.81, 18.773], [7.857, 1.753, 18.372], [2.914, 3.378, 20.674], [6.991, 3.43, 24.459], [4.148, 8.698, 22.44], [9.284, 2.037, 16.888], [7.947, 3.206, 20.423], [4.183, 3.436, 24.406], [5.561, 6.932, 22.93], [8.143, 5.181, 24.028], [10.471, 1.857, 18.653], [1.746, 6.937, 24.449], [9.399, 1.685, 22.447], [5.555, -0.066, 22.929], [3.303, 3.512, 13.928], [2.338, 8.249, 19.679], [5.425, 3.492, 20.67], [10.805, -0.063, 22.932], [5.456, -0.046, 20.746], [3.691, 5.23, 16.653], [4.157, 8.756, 20.361], [6.996, 6.932, 24.455], [4.122, 5.107, 20.304], [6.526, 0.062, 18.75], [8.143, 8.686, 24.026], [4.032, 1.71, 20.293], [10.587, -0.034, 20.745], [2.945, -0.019, 20.621], [2.893, 5.184, 24.026], [6.67, 8.683, 22.64], [2.892, 1.685, 24.034], [9.431, 3.436, 24.403], [8.148, -0.201, 19.962], [1.739, -0.066, 24.458], [4.837, 1.851, 13.78], [1.722, 4.179, 17.335], [4.968, 6.919, 20.726], [7.215, 4.63, 18.302], [9.43, -0.066, 24.404], [4.819, 9.244, 18.553], [2.502, 1.709, 18.822], [1.501, -0.313, 19.312], [6.988, -0.066, 24.455], [10.532, 6.993, 20.867], [4.181, -0.063, 24.402], [1.742, 3.438, 24.461], [10.808, 6.937, 22.927], [9.203, 1.68, 20.246], [1.235, 8.343, 16.45], [10.807, 3.434, 22.935], [10.534, 6.542, 16.308], [9.398, 5.187, 22.443], [9.435, 6.938, 24.396], [4.15, 5.182, 22.443], [2.892, 8.689, 24.024], [4.148, 1.689, 22.448], [5.555, 3.43, 22.934], [10.462, 5.414, 18.775], [6.672, 5.18, 22.644], [1.446, 3.588, 19.349], [7.944, 7.219, 20.05], [10.551, 3.352, 20.772], [9.946, 0.104, 14.288], [8.803, 5.25, 20.237], [1.971, 9.943, 17.362], [9.487, 3.9, 16.482], [0.336, 1.152, 15.96], [3.585, 3.345, 15.87], [6.964, 5.23, 16.673], [4.369, 5.122, 14.053], [2.445, 1.501, 14.237], [1.098, 6.905, 19.474], [0.86, 9.938, 12.417], [8.313, 1.198, 15.38], [4.137, 0.074, 15.667], [2.421, 1.496, 16.549], [9.626, 8.638, 15.316], [6.795, 4.007, 15.391], [2.456, 3.54, 11.794], [6.974, 2.287, 14.123], [2.73, 7.066, 16.781], [6.645, 3.164, 19.172], [6.4, 5.635, 13.832], [1.708, 8.851, 14.664], [10.678, 4.975, 17.076], [4.802, 3.939, 11.453], [1.906, 7.095, 10.843], [1.617, 4.765, 14.198], [4.408, 4.717, 18.36], [2.244, 5.576, 19.755], [5.045, 8.672, 16.55], [2.221, 8.885, 12.97]]}, "notes_on_the_results": {"known_limit": "Where our DFT code holds a lanthanide's 4f shell in the core, it uses pslibrary's PAW files with an added f projector. That projector was set by agreement with VASP, so a repeat in VASP isn't wholly independent. "}, "run_times": ["melt and quench of 2 cells with the learned potential PET-MAD, 64 runs (174 atoms): 2,247 to 5,195 s each on 4 vCPUs (AMD EPYC, Intel Xeon).", "r²SCAN relaxation in our DFT code, 128 runs (174 atoms): 154 to 872 s each on 16 vCPUs (AMD EPYC, Intel Xeon).", "HSE06 single point in our DFT code, 4 runs (174 atoms): 819 to 1,365 s each on 16 vCPUs (AMD EPYC, Intel Xeon)."]}